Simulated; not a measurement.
{"material": "amorphous SiO₂/largely crystalline HfO₂ with an oxide layer of 50% Tb and 50% Zr", "family": "dipole layers between amorphous silica and largely crystalline hafnia", "design": {"dopant": "Zr", "codopant": "Tb", "share": 50}, "added_cations_1e14_per_cm2": {"Tb": 3.63, "Zr": 3.63}, "method": "Learned potentials made this structure. NEP89 quenched the two films, and PET-MAD relaxed them, and then, with every mass set to 25 u, melted the middle of the stack at 5000 K, held it at 3200 K for 4.5 ps, cooled it to 1400 K in 9 ps and then to 100 K, and relaxed it. r²SCAN in our DFT code at 500 eV (PAW, Γ point, dipole correction) then relaxed it for up to 12 steps, towards 0.12 eV/Å. Atoms tagged 0 stayed where the potentials put them, and those tagged 2 moved as one body. The undoped stacks' and crystalline oxides' values were calculated beforehand in our DFT code, with the same PAW files. A threshold shift is the vacuum step of a blank, which is the same stack with a layer of HfO₂, less this stack's. The learned potential is poor for open 4f shells, so it melted Y in place of Tb, and only the DFT relaxation tells the two apart. There Tb is trivalent, with its 4f electrons held in the core, so their levels are left out of the gap.", "check_against_measurements": "This method missed its check: for six elements, differences between mean shifts were 0.32 V off, where 0.25 was allowed and predicting no change gives 0.44. That supports a large change's direction, and not its size. The other quantities are unchecked. No measured shift was compared for Tb. No measured shift was compared for Zr.", "limits": "There is no silicon channel, gate metal or fixed charge, and the layer was put at the interface by hand. The potentials have no explicit long-range electrostatics. PET-MAD's energies favour large dipoles more than r²SCAN's do, so it probably exaggerates differences between layers. The slab's free faces can set its gap. The melt's height is fixed by an assumed volume for each oxide, which the added thickness mostly repeats.", "note": "This is one small glass. Its step scatters from glass to glass by 0.6 to 1.2 V, depending on the layer, so only the mean of many is a prediction. A state's shares are as our DFT code divides it among the atoms, and another division would give other shares.", "caution": "Some of these results are doubtful; see the notes after them.", "zero_of_the_shifts": "The blank only adds HfO₂ to HfO₂, which should shift nothing, yet its vacuum step lies 0.26 ± 0.05 V from that of the stack with no layer, for an unknown cause. So the zero of these shifts is unsure by about that much, and those from the blank were mostly more negative than the measured ones.", "threshold_shift_of_all_cells_V": {"mean": -0.348, "standard_error": 0.06, "cells": 125, "mean_from_the_stack_with_no_layer": -0.085}, "r2SCAN": {"vacuum_step_hafnia_less_silica_eV": -1.454, "slab_gap_eV": 3.942, "highest_filled_state_shares": {"Si": 0.01, "O": 0.93, "Hf": 0.0, "Zr": 0.0, "Tb": 0.05}, "lowest_empty_state_shares": {"Si": 0.0, "O": 0.39, "Hf": 0.61, "Zr": 0.0, "Tb": 0.0}, "threshold_shift_V": -0.411, "largest_force_left_eV_per_angstrom": 0.055, "dopants": {"Tb": {"effective_coordination_number": 5.69, "oxygen_bond_angstrom": 2.308, "share_of_its_oxygens_on_Si": 0.62, "share_of_its_oxygens_on_Hf": 0.43}, "Zr": {"effective_coordination_number": 4.62, "oxygen_bond_angstrom": 2.028, "share_of_its_oxygens_on_Si": 0.65, "share_of_its_oxygens_on_Hf": 0.18}}, "Si_O_Si_bridges": 39, "oxygens_on_one_Si": 18, "O_O_bonds": 0}, "structure_from_the_learned_potentials": {"cell_angstrom": [10.5, 10.5, 29.0], "elements": "Si O O O O Si O Si O O O O O O O O Si O O O O Si Si O Si Si Si Si O O O O O O O O O Si O O O Si Si O O O Si O Si Si Si Si O O Si O O O O O O O Si Si O O Si Si O Si O O O O O O O Hf O O O O O O Hf Hf Hf Hf Hf Hf Hf O O Hf Hf Hf Hf Hf Hf Hf Hf Hf Hf O O O O O Hf O O O Hf O O Hf O O O O O O O O O O O O O Hf O O Hf O O O O O Hf O O O O O O Zr O Zr O O Zr O Tb O O O O O Tb O O Tb O Zr Tb O", "tags": "0000011001100101111111111000100010000001101111100111010010010100111111102211121211121211122221211111122122122111212211122212221222112222111221121111111111111111111111", "positions_angstrom": [[9.438, 1.567, 7.176], [3.667, 6.087, 7.335], [10.252, 8.343, 5.555], [7.912, 2.169, 7.329], [0.241, 3.894, 8.457], [2.262, 8.102, 13.094], [9.328, 2.087, 12.911], [0.986, 3.529, 7.084], [6.335, 0.138, 7.09], [6.818, 2.82, 11.391], [5.374, 0.541, 11.159], [3.45, 8.221, 8.858], [4.907, 9.695, 5.198], [0.748, 5.35, 10.58], [9.073, 8.654, 8.055], [1.246, 2.78, 13.911], [1.494, 5.487, 12.012], [6.75, 3.67, 14.824], [2.257, 6.922, 12.0], [5.647, 1.423, 13.992], [5.739, 7.231, 11.948], [6.441, 6.771, 10.58], [9.093, 0.748, 12.056], [2.764, 9.559, 12.542], [10.094, 4.889, 9.529], [6.342, 1.71, 7.445], [2.511, 9.424, 8.268], [1.383, 8.343, 5.759], [4.977, 7.991, 16.077], [2.467, 2.821, 7.206], [5.47, 8.047, 7.139], [5.261, 2.635, 6.629], [7.955, 0.612, 10.91], [9.355, 0.16, 6.395], [1.267, 4.969, 6.409], [10.402, 2.577, 6.32], [9.43, 6.233, 8.795], [3.481, 10.419, 5.61], [10.253, 1.352, 8.57], [1.745, 10.317, 9.359], [5.436, 6.674, 9.32], [2.72, 5.62, 6.089], [2.203, 0.448, 16.399], [9.008, 3.949, 10.277], [6.132, 1.787, 9.058], [7.769, 7.694, 10.243], [2.756, 3.131, 13.376], [7.583, 8.795, 5.81], [6.082, 9.27, 6.275], [6.561, 1.452, 10.578], [5.498, 2.693, 14.914], [9.137, 7.803, 9.381], [2.229, 6.995, 5.325], [0.04, 0.731, 11.161], [9.071, 9.065, 6.466], [2.196, 9.582, 5.04], [3.11, 1.639, 12.81], [1.453, 8.596, 7.365], [3.56, 4.339, 5.422], [10.114, 8.997, 10.073], [3.37, 10.364, 7.25], [0.926, 8.281, 13.934], [4.518, 7.212, 8.148], [3.714, 2.834, 6.109], [9.352, 10.137, 13.206], [3.505, 7.746, 14.172], [3.469, 8.435, 15.724], [7.781, 4.123, 11.34], [7.106, 8.581, 18.29], [0.168, 0.058, 9.662], [2.608, 4.308, 12.263], [3.457, 1.497, 5.179], [0.277, 9.888, 21.934], [3.781, 2.114, 22.142], [1.977, 5.97, 20.076], [3.899, 8.314, 18.485], [8.98, 9.068, 20.139], [7.28, 0.642, 23.522], [5.691, 3.434, 20.224], [7.276, 9.888, 21.935], [2.169, 0.745, 20.264], [9.032, 6.142, 19.958], [1.948, 3.485, 20.311], [5.528, 7.048, 23.953], [7.398, 4.901, 19.757], [3.779, 0.64, 23.521], [9.063, 2.325, 18.072], [7.059, 9.909, 19.758], [2.003, 7.367, 18.548], [2.028, 8.479, 22.418], [9.029, 3.232, 22.438], [9.027, 4.606, 23.907], [2.03, 1.792, 23.958], [9.044, 7.608, 18.36], [5.529, 8.478, 22.418], [0.468, 9.987, 19.881], [1.853, 2.096, 18.756], [5.754, 2.342, 18.471], [5.448, 6.993, 17.914], [3.723, 4.797, 19.848], [3.718, 9.855, 19.785], [7.278, 5.898, 23.532], [3.778, 5.899, 23.532], [8.898, 1.386, 16.397], [9.028, 7.047, 23.953], [5.527, 9.853, 23.885], [9.385, 4.726, 15.581], [2.026, 4.606, 23.907], [5.529, 3.23, 22.439], [5.416, 5.419, 16.568], [5.473, 8.855, 20.411], [10.442, 1.097, 18.901], [0.278, 5.898, 23.531], [7.52, 6.152, 17.901], [3.776, 4.638, 21.953], [0.279, 0.642, 23.521], [0.352, 3.482, 18.238], [5.17, 0.573, 19.154], [1.949, 5.175, 15.456], [0.277, 4.64, 21.951], [5.528, 4.607, 23.906], [7.279, 4.64, 21.952], [2.04, 8.631, 20.293], [0.279, 2.117, 22.142], [9.031, 9.851, 23.886], [2.027, 7.048, 23.951], [7.559, 1.21, 18.952], [3.778, 7.362, 22.136], [0.277, 7.361, 22.134], [9.029, 8.477, 22.418], [0.279, 6.207, 18.04], [9.006, 3.548, 20.199], [2.03, 3.231, 22.438], [9.029, 1.79, 23.96], [7.278, 7.361, 22.135], [7.28, 2.116, 22.143], [3.742, 3.176, 18.566], [0.337, 8.667, 18.433], [0.225, 4.882, 19.748], [5.531, 1.791, 23.96], [2.029, 9.853, 23.886], [5.538, 5.919, 19.692], [2.324, 2.054, 16.627], [3.774, 9.887, 21.933], [9.285, 8.041, 16.389], [7.379, 5.156, 16.012], [8.372, 4.568, 12.748], [9.834, 3.823, 13.864], [7.272, 6.67, 14.753], [3.358, 10.085, 15.54], [4.637, 0.149, 12.896], [5.218, 2.398, 16.492], [1.16, 0.504, 13.268], [4.05, 3.466, 14.389], [2.323, 0.012, 17.971], [3.469, 5.861, 18.097], [2.186, 7.844, 16.479], [6.853, 5.247, 10.716], [9.262, 9.992, 15.442], [0.398, 5.431, 13.204], [7.386, 3.635, 18.018], [0.444, 6.571, 15.489], [5.941, 9.355, 13.718], [5.722, 7.491, 13.933], [3.41, 4.237, 16.49], [0.872, 0.161, 15.487]]}, "structure_after_r2SCAN": {"cell_angstrom": [10.5, 10.5, 29.0], "elements": "Si O O O O Si O Si O O O O O O O O Si O O O O Si Si O Si Si Si Si O O O O O O O O O Si O O O Si Si O O O Si O Si Si Si Si O O Si O O O O O O O Si Si O O Si Si O Si O O O O O O O Hf O O O O O O Hf Hf Hf Hf Hf Hf Hf O O Hf Hf Hf Hf Hf Hf Hf Hf Hf Hf O O O O O Hf O O O Hf O O Hf O O O O O O O O O O O O O Hf O O Hf O O O O O Hf O O O O O O Zr O Zr O O Zr O Tb O O O O O Tb O O Tb O Zr Tb O", "tags": "0000011001100101111111111000100010000001101111100111010010010100111111102211121211121211122221211111122122122111212211122212221222112222111221121111111111111111111111", "positions_angstrom": [[9.438, 1.567, 7.176], [3.667, 6.087, 7.335], [10.252, 8.343, 5.555], [7.912, 2.169, 7.329], [0.241, 3.894, 8.457], [2.345, 8.099, 12.901], [9.178, 2.247, 12.855], [0.986, 3.529, 7.084], [6.335, 0.138, 7.09], [6.824, 2.901, 11.387], [5.474, 0.585, 11.117], [3.45, 8.221, 8.858], [4.907, 9.695, 5.198], [0.821, 5.484, 10.419], [9.073, 8.654, 8.055], [1.152, 2.735, 13.761], [1.492, 5.477, 11.876], [6.432, 3.965, 14.653], [2.387, 6.833, 11.938], [5.557, 1.522, 13.983], [5.74, 7.211, 11.984], [6.444, 6.794, 10.592], [9.112, 0.92, 11.978], [2.893, 9.509, 12.318], [10.111, 4.912, 9.513], [6.342, 1.71, 7.445], [2.511, 9.424, 8.268], [1.383, 8.343, 5.759], [4.769, 8.584, 16.03], [2.467, 2.821, 7.206], [5.47, 8.047, 7.139], [5.261, 2.635, 6.629], [8.038, 0.762, 10.771], [9.355, 0.16, 6.395], [1.267, 4.969, 6.409], [10.402, 2.577, 6.32], [9.43, 6.233, 8.795], [3.481, 10.419, 5.61], [10.253, 1.352, 8.57], [1.748, 10.319, 9.358], [5.422, 6.692, 9.343], [2.72, 5.62, 6.089], [1.88, 0.721, 16.239], [9.102, 3.994, 10.382], [6.109, 1.872, 9.037], [7.756, 7.737, 10.237], [2.624, 3.055, 13.165], [7.583, 8.795, 5.81], [6.082, 9.27, 6.275], [6.609, 1.557, 10.532], [5.29, 2.865, 14.772], [9.134, 7.811, 9.385], [2.229, 6.995, 5.325], [0.084, 0.804, 11.15], [9.071, 9.065, 6.466], [2.196, 9.582, 5.04], [3.047, 1.582, 12.651], [1.453, 8.596, 7.365], [3.56, 4.339, 5.422], [10.107, 9.027, 10.079], [3.37, 10.364, 7.25], [0.96, 8.434, 13.634], [4.518, 7.212, 8.148], [3.714, 2.834, 6.109], [9.291, 10.269, 13.109], [3.434, 7.828, 14.138], [3.252, 8.744, 15.546], [7.823, 4.19, 11.391], [6.852, 8.962, 18.092], [0.173, 0.08, 9.664], [2.508, 4.214, 12.042], [3.457, 1.497, 5.179], [0.01, 10.314, 21.729], [3.515, 2.54, 21.937], [1.742, 6.354, 19.846], [3.651, 8.621, 18.368], [8.719, 9.472, 19.929], [7.013, 1.068, 23.318], [5.409, 3.828, 20.033], [7.009, 10.314, 21.731], [1.894, 1.139, 20.035], [8.77, 6.536, 19.759], [1.704, 3.88, 20.1], [5.261, 7.475, 23.749], [7.139, 5.314, 19.565], [3.513, 1.067, 23.316], [8.83, 2.738, 17.879], [6.794, 10.293, 19.557], [1.762, 7.74, 18.352], [1.762, 8.906, 22.214], [8.762, 3.659, 22.233], [8.76, 5.033, 23.703], [1.763, 2.218, 23.753], [8.792, 8.002, 18.153], [5.262, 8.905, 22.213], [0.204, 10.372, 19.67], [1.606, 2.481, 18.547], [5.511, 2.69, 18.318], [5.224, 7.39, 17.676], [3.49, 5.171, 19.623], [3.462, 10.219, 19.586], [7.011, 6.325, 23.328], [3.511, 6.325, 23.327], [8.664, 1.942, 16.135], [8.761, 7.474, 23.749], [5.26, 10.279, 23.68], [9.182, 4.942, 15.513], [1.76, 5.033, 23.702], [5.263, 3.657, 22.234], [5.174, 6.02, 16.051], [5.224, 9.235, 20.214], [10.207, 1.434, 18.586], [0.011, 6.324, 23.326], [7.249, 6.516, 17.685], [3.51, 5.065, 21.748], [0.012, 1.068, 23.317], [0.104, 3.863, 18.07], [4.936, 0.931, 18.986], [1.506, 5.3, 15.391], [0.011, 5.066, 21.747], [5.261, 5.033, 23.702], [7.012, 5.067, 21.747], [1.774, 9.029, 20.099], [0.012, 2.543, 21.938], [8.764, 10.278, 23.682], [1.76, 7.474, 23.747], [7.324, 1.587, 18.729], [3.512, 7.788, 21.932], [0.011, 7.788, 21.93], [8.762, 8.904, 22.214], [0.006, 6.575, 17.826], [8.742, 3.942, 19.99], [1.764, 3.657, 22.233], [8.763, 2.217, 23.755], [7.011, 7.788, 21.931], [7.014, 2.543, 21.939], [3.493, 3.552, 18.336], [0.096, 9.01, 18.264], [-0.025, 5.278, 19.543], [5.265, 2.217, 23.756], [1.763, 10.28, 23.682], [5.298, 6.301, 19.475], [2.035, 2.326, 16.45], [3.507, 10.313, 21.729], [9.054, 8.484, 16.221], [7.205, 5.357, 15.859], [8.334, 4.675, 12.82], [9.843, 3.91, 13.896], [7.356, 6.92, 14.648], [2.95, 10.362, 15.202], [4.648, 0.204, 12.797], [5.002, 2.677, 16.363], [1.16, 0.285, 13.227], [3.826, 3.527, 14.22], [2.148, 0.266, 17.778], [3.288, 6.197, 17.853], [1.97, 8.116, 16.28], [6.933, 5.292, 10.674], [8.832, 10.437, 15.264], [0.357, 5.457, 13.022], [7.1, 4.028, 17.818], [0.146, 6.882, 15.316], [5.911, 9.42, 13.674], [5.675, 7.546, 13.961], [3.214, 4.589, 16.228], [0.511, 0.348, 15.436]]}, "notes_on_the_results": {"known_limit": "Where our DFT code holds a lanthanide's 4f shell in the core, it uses pslibrary's PAW files with an added f projector. That projector was set by agreement with VASP, so a repeat in VASP isn't wholly independent. "}, "run_times": ["melt and quench of 2 cells with the learned potential PET-MAD, 64 runs (166 atoms): 2,493 to 5,575 s each on 4 vCPUs (AMD EPYC, Intel Xeon).", "r²SCAN relaxation in our DFT code, 127 runs (166 atoms): 112 to 939 s each on 16 vCPUs (AMD EPYC, Intel Xeon).", "HSE06 single point in our DFT code, 4 runs (166 atoms): 434 to 899 s each on 16 vCPUs (AMD EPYC, Intel Xeon)."]}